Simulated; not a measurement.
{"formula": "Ni4Sb3As", "space_group": "P-6m2", "property": "electric field gradients and quadrupole couplings", "method": {"name": "r²SCAN", "program": "our DFT code", "known_error": "In our tests on 74 crystals, 83 quadrupole couplings of various elements lay typically 10% from the measured ones, and within 25% four times in five, though small ones can be far off."}, "notes": ["The gradients are for atoms at rest. Vzz is the tensor's principal value of largest size. A coupling is the size of eQVzz/h, for the isotope's tabulated quadrupole moment Q (Stone, IAEA, INDC(NDS)-0833, 2021). A site's number counts its element's sites in the structure's order.", "Spin–orbit coupling is left out, which can move the gradients at and beside Sb. In our tests it moved some heavy elements' by next to nothing, and Bi's in Bi₂Se₃ by over half."], "caution": "Some of these results are doubtful; see the notes after them.", "values": {"sites": {"Ni1": {"Vzz_1e21_V_per_m2": -2.11, "asymmetry": 0.0, "isotope": "61Ni", "quadrupole_coupling_size_MHz": 8.27, "highest_NQR_line_MHz": 4.14}, "Ni2": {"Vzz_1e21_V_per_m2": -3.14, "asymmetry": 0.0, "isotope": "61Ni", "quadrupole_coupling_size_MHz": 12.3, "highest_NQR_line_MHz": 6.15}, "Sb1": {"Vzz_1e21_V_per_m2": 8.99, "asymmetry": 0.0, "isotope": "121Sb", "quadrupole_coupling_size_MHz": 118, "highest_NQR_line_MHz": 35.4}, "Sb2": {"Vzz_1e21_V_per_m2": 7.52, "asymmetry": 0.0, "isotope": "121Sb", "quadrupole_coupling_size_MHz": 98.7, "highest_NQR_line_MHz": 29.6}, "As": {"Vzz_1e21_V_per_m2": 5.91, "asymmetry": 0.0, "Vzz_axis": "along c", "isotope": "75As", "quadrupole_coupling_size_MHz": 44.4, "highest_NQR_line_MHz": 22.2}}}, "structure": {"cell": {"a": 3.855, "c": 10.201}, "sites": [["Ni", "2g", 0, 0, 0.1273], ["Ni", "2g", 0, 0, 0.3817], ["Sb", "1c", "1/3", "2/3", 0], ["Sb", "2i", "2/3", "1/3", 0.2564], ["As", "1d", "1/3", "2/3", 0.5]], "relaxed_in": "r²SCAN", "starting_structure": "a calculated one, made by putting other elements into a structure from the Materials Project or the Crystallography Open Database and relaxing it with the learned potential PET-OMat"}, "ground_state": {"method": "r²SCAN", "program": "our DFT code", "energy_above_hull_meV_per_atom": 29, "magnetic_order": "none"}, "notes_on_the_results": {"notes": ["By Löwdin's projections, As's p orbital along the axis of Vzz holds 1.17 electrons, and the two across it 1.25 each on average. These counts move charge from anions to cations, so they compare only between sites with like neighbours, and to about 0.03 electron. In our tests an imbalance of under 0.2 electron followed the gradient poorly.", "The gradient at Ni1 and Ni2 is less sure than the known error says. In our repeats of gradients over 0.3 × 10²¹ V/m² that passed our other checks, our DFT code's and VASP's sizes differed by over a quarter at 17 of 48 sites of Ni and 12 of 44 of Ir, against 4% of all others.", "At Ni1, Ni2, Sb1 and Sb2, a coarser mesh of k-points may change the gradient by up to a quarter, or by 0.04 × 10²¹ V/m² where it is small."]}, "run_times": {"this_property": ["Our DFT code, r²SCAN single point with electric field gradients (8 atoms, 3,528 k-points): 23 s on 16 vCPUs (AMD EPYC).", "Our DFT code, r²SCAN single point with electric field gradients (8 atoms, 2,023 k-points): 38 s on 4 vCPUs (AMD EPYC).", "Our DFT code, r²SCAN single point (8 atoms, 845 k-points): 32 s on 4 vCPUs (AMD EPYC).", "Together these used 11 vCPU-minutes."]}}